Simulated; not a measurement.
{"formula": "CaRu2Ga3", "space_group": "Cmcm", "property": "relaxed structure and formation energy", "method": {"name": "r²SCAN", "program": "dft", "known_error": "On alloys and other crystals with few anions or none in our tests, it missed measured formation enthalpies by 0.05 eV per atom and volumes by 1.5% on average. Its competing phases and elements may have used any of our builds. Put on one zero, their energies agreed within 0.13 meV per atom in nine of ten, but about one magnetic run in fifty ended in another state."}, "notes": ["A learned potential took the relaxation's first steps, and DFT finished it. No distortion of lower symmetry was looked for, except any that an order of spins or orbitals brings, so the crystal may be unstable against one.", "The hull is built from a list of measured and predicted phases of these elements, in the same method. Most of those were relaxed by a learned potential and then loosely by DFT, which in a few left the potential's cell as it was.", "In our tests the cohesive energies of 22 transition metals missed by 0.4 eV per atom on average, and a compound carries its elements' errors in proportion.", "The states at the Fermi level are averaged over about 0.1 eV.", "A label such as Ga1 counts that element's sites, in the structure's order.", "The formation energy is relative to fcc Ca, hcp Ru and α-Ga.", "Our list of phases has no other structure of this formula, so none was compared."], "values": {"formation_energy_eV_per_atom": -0.426, "energy_above_hull_meV_per_atom": 21, "cohesive_energy_eV_per_atom": 4.29, "band_gap_eV": 0.0, "states_at_fermi_level_per_eV_per_atom": 0.46, "unenhanced_sommerfeld_coefficient_mJ_per_K2_per_mol_of_atoms": 1.08, "density_g_per_cm3": 6.93, "volume_Å3_per_atom": 18.04, "magnetic_order": "none", "dimensions_of_bonding": 3, "is_polar": false, "nearest_neighbours_Å": {"Ru–Ga": 2.47, "Ca–Ga": 3.0}, "neighbours": {"Ca": "9 Ga at 3.00 to 3.50 Å, 8 Ru (4 at 3.36 and 4 at 3.68 Å) and 2 Ca at 3.70 Å", "Ru": "6 Ga (2 at 2.47, 2 at 2.49 and 2 at 2.57 Å), 2 Ru at 2.89 Å and 2 Ca at 3.36 Å", "Ga1": "4 Ru at 2.49 Å, 4 Ga (2 at 2.63 and 2 at 2.94 Å) and 1 Ca at 3.00 Å", "Ga2": "4 Ru (2 at 2.47 and 2 at 2.57 Å), 1 Ga at 2.63 Å and 4 Ca (1 at 3.11, 1 at 3.46 and 2 at 3.50 Å) [2 more Ga at 3.11 Å]"}, "lowest_mixture_of_other_formulas": [{"formula": "Ca2Ru5Ga9", "space_group": "I4/mmm", "share_of_atoms": 0.533, "formation_energy_eV_per_atom": -0.472, "structure_is_by_analogy": true}, {"formula": "CaRuGa2", "space_group": "Pnma", "share_of_atoms": 0.4, "formation_energy_eV_per_atom": -0.491, "structure_is_by_analogy": true}, {"formula": "Ru", "share_of_atoms": 0.067}], "energy_above_that_mixture_meV_per_atom": 21}, "structure": {"cell": {"a": 9.64, "b": 7.759, "c": 5.788}, "sites": [["Ca", "4c", 0, 0.1484, 0.25], ["Ru", "8e", 0.2916, 0, 0], ["Ga", "4c", 0, 0.5349, 0.25], ["Ga", "8g", 0.1938, 0.773, 0.25]], "relaxed_in": "r²SCAN", "before_relaxation": {"source": "a calculated one from the Open Quantum Materials Database", "space_group": "Cmcm", "cell": {"a": 9.645, "b": 7.888, "c": 5.803}, "sites": [["Ca", "4c", 0, 0.1495, 0.25], ["Ru", "8e", 0.2888, 0, 0], ["Ga", "4c", 0, 0.531, 0.25], ["Ga", "8g", 0.1922, 0.7721, 0.25]]}}, "notes_on_the_results": {"notes": ["The relaxed crystal is itself among the listed phases, one from OQMD.", "No lower state came from starting with parallel or opposed spins. The first, coarse run had moments, which died in the relaxation."]}, "run_times": {"relaxation_and_ground_state": ["The learned potential PET-MAD, first guess at the structure, which DFT may not use (12 atoms): 10 s on 4 vCPUs (Intel Xeon).", "r²SCAN single point, 7 runs (12 atoms): from 8 s (192 k-points, light settings) to 60 s (150 k-points, spin-polarised, light settings) on 4 vCPUs, summing to 3.3 min.", "r²SCAN single point, 6 runs: from 6 s (12 atoms, 150 k-points, spin-polarised, light settings) to 50 s (24 atoms, 96 k-points, spin-polarised, light settings) on 16 vCPUs, summing to 94 s.", "r²SCAN relaxation, 2 runs (12 atoms, 180 k-points, spin-polarised, 6 steps): 16 to 28 s each on 16 vCPUs.", "r²SCAN single point with band energies (12 atoms, 200 k-points, bands at 197 k-points): 56 s on 4 vCPUs (Intel Xeon Platinum 8488C).", "Together these used 54 vCPU-minutes."]}}